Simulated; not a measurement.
{"reaction": "Cr(tfac)3 → Cr(tfac)2 + tfac", "what": "Loss of tfac from tris(trifluoroacetylacetonato)chromium as a radical, in the gas", "ligands": {"tfac": "trifluoroacetylacetonato"}, "about": "Each species is calculated as one uncharged molecule in vacuum, in its lowest form found, whatever its form in a real solid, liquid or vapour. Molecules are chosen to fill series, and some have never been made.", "series": ["Loss of tfac from M(tfac)3 as a radical, in the gas", "Loss of X from CrX3 as a radical, in the gas"], "method": {"program": "The DFT code, in Gaussian basis sets, with all electrons and scalar relativity (X2C).", "structures": "Shapes, conformers and spins were searched with the learned potential OrbMol-v2. The lowest few of each spin were then relaxed in PBE0-D3(BJ), which also gave the harmonic vibrations. That used x2c-TZVPPall on C and H, and the energies' basis on other atoms.", "energies": "Single points on those structures, each with a search for lower electronic states, in x2c-TZVPPall (quadruple zeta from K on) with added diffuse functions, and with no counterpoise correction. Open shells are unrestricted, and so is a singlet where that lowers it. Each species has the spin that is lowest in ωB97M-V, which is the main method. ωB97M(2) is a double hybrid. Its second-order term can fail badly for a partly filled d shell, above all in the first row.", "thermal_terms": "An ideal gas at 1 bar, of rigid rotors with PBE0-D3(BJ)'s unscaled harmonic vibrations. The entropy of modes under about 100 cm⁻¹ is damped by Grimme's formula. Only one conformer counts, so entropies and free energies of floppy molecules are rough. All the methods share these terms, and the spin–orbit shift.", "charges_and_bond_orders": "Intrinsic charges and spin populations come from the DFT code's own form of intrinsic atomic orbitals, and bond orders are Wiberg–Mayer indices in similar orbitals.", "spin_orbit_coupling": "Only degenerate radicals' first-order lowering is counted, from their PBE0 orbitals, or for a free atom from the DFT code's built-in PBE atom."}, "check_against_measurements": "This reaction counts as unchecked, as the check had too few cases like it. On 30 measured transition metals' bond enthalpies (nearly all to F, Cl or methyl, and none of them to Zr or Hf), ωB97M-V is off by a mean of 18 kJ/mol (4.8%), and passes the marks that were set beforehand.", "check_of_the_search": "Of 139 random reactions that were searched again, with 2.5 times the effort and other random starts, 0 of 263 species and 2 of 32 saddles came out over 4 kJ/mol lower. The largest fall in a barrier was 41 kJ/mol (13%). The reaction enthalpies moved by a mean of 0.1 kJ/mol (0.04%). That leaves out 1 whose repeat hadn't ended.", "products_less_reactants": {"enthalpy_at_298_K_kJ_per_mol": {"ωB97M-V": 322.1, "PBE0-D3(BJ)": 313.7, "r²SCAN-D4": 355.4, "ωB97M(2)": 340.2}, "agreement": "The 4 values agree on its sign. They span 42 kJ/mol, or 13% of ωB97M-V's.", "its_parts_kJ_per_mol": {"ωB97M-V electronic energy": 335.4, "spin–orbit shift": 0.0, "PBE0-D3(BJ) zero-point energy": -15.4, "heating to 298 K": 2.0}, "PBE0-D3(BJ)_entropy_at_298_K_J_per_mol_K": 223, "ωB97M-V_Gibbs_energy_at_1_bar_kJ_per_mol": {"298 K": 255, "500 K": 208, "700 K": 162}, "D3(BJ)_dispersion's_part_of_PBE0's_value_kJ_per_mol": 26.8}, "the_broken_bond_in_PBE0-D3(BJ)": {"ligand": "tfac", "binds": "by 2 of its 2 possible donor atoms", "distances_Å": {"Cr–O": [1.97, 1.97]}, "sum_of_those_bonds'_orders": 0.79, "ligand's_intrinsic_charge_e": -0.51, "ligand's_Bader_charge_e": -0.66, "electronic_energy_to_part_the_unrelaxed_fragments_kJ_per_mol": 482, "their_relaxation_afterwards_kJ_per_mol": {"the rest": -102, "the ligand": -52}}, "repeat_with_ωB97M-V's_structures": {"reaction": {"enthalpy_at_298_K_kJ_per_mol": {"ωB97M-V": 324.1, "PBE0-D3(BJ)": 311.7, "r²SCAN-D4": 359.7, "ωB97M(2)": 344.5}, "change_from_the_first_kJ_per_mol": {"ωB97M-V electronic energy": 0.1, "zero-point energy": 2.4}}}, "ceilings_on_the_rate": {"method": "A rough ceiling, as no path was searched: the equilibrium constant, times the rate at which the two products would rejoin if every collision of hard spheres 5 Å across did so, and at most kT/h. A barrier to rejoining, a change of spin or the need to line up makes the real rate lower, perhaps by powers of ten. It's the forward rate alone, in the high-pressure limit, so a small molecule at a reactor's pressure can be far slower, and a surface far faster. The rates aren't checked against measurements, and an error of 10 kJ/mol changes one 8-fold at 300 °C. The methods share their entropies, whose error can be tenfold too, and isn't in the spread.", "200 °C": {"log10_of_the_rate_per_s": {"ωB97M-V": -14.1, "PBE0-D3(BJ)": -13.2, "r²SCAN-D4": -17.8, "ωB97M(2)": -16.1}, "spread_across_methods_in_powers_of_ten": 4.6, "in_ωB97M-V": {"set_by": "the products' parting", "ΔH_kJ_per_mol": 321, "log10_of_the_prefactor_of_exp(−ΔH/RT)_per_s": 21.3}}, "300 °C": {"log10_of_the_rate_per_s": {"ωB97M-V": -7.9, "PBE0-D3(BJ)": -7.1, "r²SCAN-D4": -10.9, "ωB97M(2)": -9.6}, "spread_across_methods_in_powers_of_ten": 3.8, "in_ωB97M-V": {"set_by": "the products' parting", "ΔH_kJ_per_mol": 320, "log10_of_the_prefactor_of_exp(−ΔH/RT)_per_s": 21.3}}, "400 °C": {"log10_of_the_rate_per_s": {"ωB97M-V": -3.5, "PBE0-D3(BJ)": -2.9, "r²SCAN-D4": -6.1, "ωB97M(2)": -4.9}, "spread_across_methods_in_powers_of_ten": 3.2, "in_ωB97M-V": {"set_by": "the products' parting", "ΔH_kJ_per_mol": 319, "log10_of_the_prefactor_of_exp(−ΔH/RT)_per_s": 21.2}}}, "species": [{"species": "Cr(tfac)3", "name": "tris(trifluoroacetylacetonato)chromium", "formula": "C15H12CrF9O6", "spin": "quartet", "⟨S²⟩_in_ωB97M-V": 3.766, "spins_tried": ["doublet", "quartet"], "starts_relaxed": {"by the learned potential": 38, "by DFT, until clearly higher": 4}, "in_PBE0-D3(BJ)": {"bonds_to_the_centre": [{"ligand": "tfac", "count": 3, "binds": "by 2 of its 2 possible donor atoms", "distances_Å": {"Cr–O": [1.97, 1.97]}, "sum_of_those_bonds'_orders": 0.79, "ligand's_intrinsic_charge_e": -0.51}], "angles_degrees": {"O–Cr–O": [88, 89, 90, 91, 179]}, "centre's_charge_e": {"intrinsic": 1.52, "Bader": 1.97}, "centre's_intrinsic_spin_population": 2.94, "dipole_moment_D": 3.74, "highest_filled_level_eV": -7.15, "orbital_gap_eV": 4.51, "zero_point_energy_kJ_per_mol": 717.1, "entropy_at_298_K_J_per_mol_K": 839, "strongest_harmonic_infrared_bands_[cm⁻¹,km/mol]": [[1196, 647], [1250, 560], [1342, 767], [1589, 633], [1672, 1831]], "atoms_Å": "Cr 0.000 0.000 0.000; F -0.110 -1.701 -4.301; C 1.044 -1.120 -3.970; F 1.919 -2.080 -3.674; F 1.497 -0.474 -5.048; C 0.843 -0.191 -2.766; O 0.408 -0.801 -1.753; C 1.139 1.151 -2.896; C 0.983 2.062 -1.836; C 1.305 3.505 -2.051; O 0.575 1.755 -0.684; H 1.502 1.514 -3.844; H 1.752 3.691 -3.024; H 1.975 3.846 -1.260; H 0.383 4.085 -1.960; F -1.199 -4.427 0.862; C -1.883 -3.492 1.519; F -1.375 -3.397 2.749; F -3.145 -3.912 1.632; C -1.770 -2.142 0.800; O -0.577 -1.745 0.706; C -2.916 -1.522 0.347; C -2.888 -0.296 -0.343; C -4.167 0.301 -0.833; O -1.843 0.364 -0.588; H -3.866 -2.005 0.510; H -4.063 0.555 -1.889; H -5.016 -0.362 -0.692; H -4.343 1.234 -0.293; F -0.646 2.558 3.865; C -0.384 1.261 4.037; F 0.360 1.139 5.138; F -1.540 0.634 4.255; C 0.301 0.688 2.791; O -0.418 0.783 1.759; C 1.570 0.159 2.903; C 2.281 -0.337 1.794; C 3.668 -0.860 1.981; O 1.831 -0.380 0.618; H 2.046 0.151 3.870; H 4.324 -0.426 1.227; H 3.653 -1.940 1.812; H 4.057 -0.660 2.977"}}, {"species": "Cr(tfac)2", "name": "bis(trifluoroacetylacetonato)chromium", "formula": "C10H8CrF6O4", "spin": "quintet", "⟨S²⟩_in_ωB97M-V": 6.009, "spins_tried": ["singlet", "triplet", "quintet"], "starts_relaxed": {"by the learned potential": 46, "by DFT, until clearly higher": 11}, "in_PBE0-D3(BJ)": {"bonds_to_the_centre": [{"ligand": "tfac", "count": 2, "binds": "by 2 of its 2 possible donor atoms", "distances_Å": {"Cr–O": [1.967, 1.967]}, "sum_of_those_bonds'_orders": 0.72, "ligand's_intrinsic_charge_e": -0.6}], "angles_degrees": {"O–Cr–O": [89, 91, 180]}, "centre's_charge_e": {"intrinsic": 1.21, "Bader": 1.5}, "centre's_intrinsic_spin_population": 3.93, "dipole_moment_D": 0.05, "highest_filled_level_eV": -6.47, "orbital_gap_eV": 4.01, "zero_point_energy_kJ_per_mol": 475.0, "entropy_at_298_K_J_per_mol_K": 646, "strongest_harmonic_infrared_bands_[cm⁻¹,km/mol]": [[1195, 497], [1220, 365], [1344, 669], [1585, 478], [1664, 1081]], "atoms_Å": "Cr 0.000 0.000 0.000; F 0.413 -0.967 5.185; C 0.253 -1.505 3.974; F 1.251 -2.369 3.779; F -0.890 -2.193 3.984; C 0.233 -0.457 2.854; O 0.085 -0.968 1.710; C 0.369 0.877 3.183; C 0.360 1.896 2.211; C 0.524 3.320 2.634; O 0.227 1.694 0.973; H 0.487 1.148 4.219; H 1.444 3.714 2.196; H 0.563 3.433 3.715; H -0.299 3.911 2.228; F 0.874 2.201 -3.982; C -0.265 1.507 -3.972; F -0.423 0.969 -5.184; F -1.267 2.365 -3.776; C -0.238 0.458 -2.853; O -0.088 0.968 -1.710; C -0.372 -0.877 -3.182; C -0.355 -1.896 -2.211; C -0.494 -3.323 -2.636; O -0.222 -1.694 -0.974; H -0.494 -1.147 -4.218; H -1.307 -3.785 -2.075; H -0.677 -3.424 -3.704; H 0.420 -3.859 -2.373"}}, {"species": "tfac", "name": "the neutral radical of the trifluoroacetylacetonato ligand", "formula": "C5H4F3O2", "smiles": "CC(=O)C=C([O])C(F)(F)F", "spin": "doublet", "⟨S²⟩_in_ωB97M-V": 0.773}], "run_times": ["search over shapes, conformers and spins, with the learned potential OrbMol-v2, 3 runs (14 to 43 atoms): 53 to 759 s each on 4 vCPUs (AMD EPYC, Intel Xeon).", "PBE0-D3(BJ) relaxations and vibrations, in the DFT code (43 atoms): 4,899 s on 32 vCPUs (AMD EPYC).", "single points in four functionals, with PBE0's charges and bond orders, in the DFT code, 2 runs (43 atoms): 840 to 1,903 s each on 32 vCPUs (AMD EPYC, Intel Xeon).", "PBE0-D3(BJ) relaxations and vibrations, in the DFT code (29 atoms): 7,102 s on 16 vCPUs (AMD EPYC).", "single points in four functionals, with PBE0's charges and bond orders, in the DFT code, 2 runs (29 atoms): 500 to 766 s each on 16 vCPUs (AMD EPYC).", "PBE0-D3(BJ) relaxations and vibrations, in the DFT code (14 atoms): 89 s on 8 vCPUs (AMD EPYC).", "single points in four functionals, with PBE0's charges and bond orders, in the DFT code, 2 runs (14 atoms): 87 to 222 s each on 8 vCPUs (AMD EPYC, Intel Xeon).", "PBE0-D3(BJ) single points of the two unrelaxed fragments, in the DFT code (29 atoms): 60 s on 16 vCPUs (AMD EPYC).", "ωB97M-V relaxation and vibrations, in the DFT code, 2 runs (29 to 43 atoms): 2,107 to 3,062 s each on 32 vCPUs (Intel Xeon).", "ωB97M-V relaxation and vibrations, in the DFT code (14 atoms): 183 s on 8 vCPUs (AMD EPYC)."]}